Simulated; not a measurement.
{"formula": "MgSb2O4", "space_group": "P4_2/mbc", "property": "pair of antisites", "of": {"defect": "Mg and Sb on each other's sites", "ends_as": "another defect, in which an exchanged atom lies far from the site that it was given", "charge": 0}, "method": {"name": "r²SCAN supercell, relaxed in a fixed cell", "program": "dft", "known_error": "It wasn't checked against measurement; in our tests larger cells changed it by up to 0.52 eV, and may change it by more where the two atoms aren't neighbours or leave their sites."}, "notes": ["Two nearby atoms of unlike elements, from among Mg and Sb, were exchanged in a supercell of 84 atoms that repeats every 10.4 Å, and all atoms were relaxed in the fixed cell.", "Only the neutral defect was calculated, though in a crystal with a gap a charged one may cost less.", "The values leave out spin–orbit coupling.", "The remaining notes are on the crystal's structure and ground state.", "The gap in r²SCAN is typically 20 to 30% too narrow, by our tests."], "values": {"energy_to_exchange_two_nearby_atoms_eV": 3.36}, "structure": {"cell": {"a": 8.506, "c": 5.957}, "sites": [["Mg", "4d", 0, 0.5, 0.25], ["Sb", "8h", 0.1651, 0.1751, 0], ["O", "8g", 0.1773, 0.6773, 0.25], ["O", "8h", 0.1341, 0.4002, 0]], "relaxed_in": "r²SCAN", "starting_structure": "a calculated one from the Materials Project"}, "ground_state": {"method": "r²SCAN", "program": "dft", "energy_above_hull_meV_per_atom": 0, "magnetic_order": "none"}, "notes_on_the_results": {"notes": ["The cheapest pair is Mg–Sb (3.54 Å), whose exchange takes 3.36 eV.", "The exchanged Mg ends 1.0 Å from the site that it was given, so the energy is that of what the swap turns into, and not of a plain pair of antisites. The distances that shorten by 0.4 Å or more, to under 3.6 Å, are 1 Mg–Mg from 3.54 to 3.02 Å, 1 Mg–O from 4.04 to 2.24 Å, 1 Mg–Sb from 3.54 to 3.09 Å, 1 O–Sb from 2.90 to 2.41 Å, 1 Mg–Sb from 4.44 to 3.58 Å, 2 O–Sb from 3.50 to 2.97 Å and 1 more, which may include new bonds. In all, 1 Mg and 2 O move by 1.0 to 1.2 Å.", "The crystal's gap in r²SCAN is 2.82 eV, and the swap leaves 2.0 electrons in it, about 0.4 eV above the valence band. Further filled levels lie up to about 0.2 eV above the valence band.", "A learned potential (PET-OMat) gave DFT its first guesses, and found no other low minimum by pushing the atoms around this pair, leaving aside any in which it goes back. Also relaxed: Mg–Sb (3.44 Å), 0.78 eV higher."]}, "run_times": {"this_property": ["The learned potential PET-OMat, relaxations of a supercell with an antisite pair (84 atoms, 2 defect positions): 2.8 min on 16 vCPUs (AMD EPYC).", "r²SCAN relaxation in a fixed cell, 3 runs (84 atoms, 9 k-points): from 52 s (6 steps) to 78 s (11 steps) on 16 vCPUs, summing to 3.4 min.", "r²SCAN single point, 5 runs (84 atoms): from 50 s to 85 s (both of those: 9 k-points, spin-polarised) on 16 vCPUs (AMD EPYC), summing to 5.0 min.", "r²SCAN single point, 2 runs (28 atoms): 16 s (27 k-points) and 23 s (48 k-points) on 4 vCPUs (AMD EPYC).", "Together these used 3.1 vCPU-hours.", "Its runs, timed or not, include those on the perfect crystal."]}}